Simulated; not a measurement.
{"formula": "RbNaPuCl6", "space_group": "P-31c", "property": "refractive index and optical absorption", "method": {"name": "r²SCAN+rVV10 by independent particles, moved to HSE06's gap, without excitons, local fields, phonons or spin–orbit coupling", "program": "dft", "known_error": "We have no test on magnets, and in our tests on 54 other crystals with direct gaps over 1.2 eV, it missed the refractive index measured below the gap by 3% on average."}, "notes": ["Spin–orbit coupling, which is left out, splits a partly filled f shell, and may change the gap and this spectrum markedly.", "The onsets share the error of HSE06's gap. We have no test on such magnets, and in our tests on four magnetic dioxides of actinides HSE06 missed the measured gap by 0.3 eV on average.", "The remaining notes are on the crystal's structure and ground state.", "A partly filled 5f shell has several states in r²SCAN, and a calculation can end in one that is up to 0.1 eV per atom above the lowest, with another gap and another ranking of the magnetic orders.", "r²SCAN puts the filled 5f levels of plutonium too high and the empty ones too low, so the real gap may be much wider than r²SCAN's, as it was by 1.5 to 2 eV in our tests of three dioxides.", "r²SCAN+rVV10 can choose the wrong magnetic order, or give one to a crystal that really has none."], "caution": "Some of these results are doubtful; see the notes after them.", "structure": {"cell": {"a": 7.073, "c": 13.474}, "sites": [["Rb", "2b", 0, 0, 0], ["Na", "2c", "1/3", "2/3", 0.25], ["Pu", "2d", "2/3", "1/3", 0.25], ["Cl", "12i", 0.0178, 0.38, 0.6395]], "relaxed_in": "r²SCAN+rVV10", "starting_structure": "a calculated one from the Alexandria database"}, "values": {"refractive_index_at_long_wavelengths": 1.65, "electronic_permittivity": 2.72, "refractive_index_at_589_nm": 1.68, "refractive_index_at_589_nm_by_polarisation": {"across c": 1.69, "along c": 1.67}, "birefringence_at_long_wavelengths": 0.035, "birefringence_at_589_nm": 0.044, "abbe_number": 26, "onset_of_direct_absorption_at_1_per_μm_eV": 3.04, "onset_above_band_gap_eV": 0.09, "onset_of_direct_absorption_at_10_per_μm_eV": 4.15, "direct_absorption_at_589_nm_per_μm": 0, "efficiency_of_an_ideal_solar_cell_0.5_μm_thick_by_direct_absorption_percent": 1.8}, "ground_state": {"method": "r²SCAN+rVV10", "program": "dft", "energy_above_hull_meV_per_atom": 24, "magnetic_order": "ferromagnetic", "kind_of_order_is_decided_in_this_method": false}, "notes_on_the_results": {"notes": ["Every transition is moved up by 1.73 eV, which makes the least direct gap 2.99 eV, as in HSE06. The band gap in HSE06 is 2.96 eV, and without phonons nothing is absorbed between the two.", "The transition across r²SCAN+rVV10's least direct gap, at Γ, is forbidden or nearly so: its Kane energy 2|p|²/m is under 0.01 eV. The first transition at that point whose mean Kane energy is 1 eV or more lies 3.01 eV higher.", "Some polarisation reaches 1 per μm at 3.01 eV, and at 3.86 eV all of them do, a spread of 0.85 eV. By axis, it is first reached at 3.03 eV across c and 3.78 eV along c. In between, the strongest absorption falls back to 0.00 per μm, at 3.17 eV.", "Up to 10 eV, the mean ε₂, smoothed by 0.1 eV, has 5 peaks, of which the lowest in energy and the most prominent are 0.93 at 4.2 eV, 2.2 at 6.0 eV, 2.4 at 7.4 eV and 3.0 at 9.1 eV.", "Sunlight (AM1.5G) offers 2.1 mA/cm² above the band gap of 2.96 eV, of which a film 500 nm thick on a mirror, with no reflection at its front, absorbs 0.8. With only the radiative loss of a perfect absorber with that gap, a film's efficiency would be 1.8%. That is as uncertain as the absorption near the edge.", "The shift exceeds the gap that it corrects, so the strength of the absorption near the edge is uncertain. Where that absorption is strong, the index is uncertain too, even at long wavelengths. In a magnet one shift for all transitions is crude, and those within an ion's own shell, which colour many such crystals, are missing. Its magnetic order, with its orbitals, has less symmetry than the given structure, and so adds to any difference between polarisations. Domains, or warmth, would average that part out. With Pu, spin–orbit coupling could lower the edge by anything from almost nothing to about 1.2 eV, and no value from this spectrum is corrected for that. If p, d or f levels of Pu form a band edge, spin–orbit coupling mixes them, which can brighten a weak or forbidden transition, though not one that parity forbids, and can shrink the spread between polarisations. r²SCAN+rVV10 misplaces the f levels of Pu, so the transitions from or to them are unreliable.", "The order of its spins splits polarisations that the given structure makes alike, so the spread of the onsets is unsure, and the birefringence may owe something to that order.", "The remaining notes are on the crystal's structure and ground state.", "The ground state's moments on plutonium are the spins alone, without the orbital moments that spin–orbit coupling brings. The real moments on plutonium, and their order, may be quite different, or they may vanish.", "The magnetic order is undecided, since the lowest states are too close to rank with confidence.", "A distortion to a lower symmetry strains the crystal by up to 1.6% and shifts atoms by up to 0.05 Å, which is averaged out in the structure that is given."]}, "run_times": {"this_property": ["HSE06 single point with band energies, 2 runs (18 atoms, 18 k-points, bands at 6 k-points, spin-polarised): 16 to 17 min each on 32 vCPUs (Intel Xeon).", "PBEsol+U single point, 2 runs (18 atoms, 4 k-points, spin-polarised): 41 to 66 s each on 4 vCPUs (Intel Xeon).", "PBEsol+U search for the lowest filling of the orbitals (18 atoms, 4 k-points, spin-polarised, light settings): 99 s on 4 vCPUs (Intel Xeon).", "r²SCAN+rVV10 single point with independent-particle optics, 2 runs (18 atoms, 96 k-points, spin-polarised): 2.3 min (1 k-point for the optics, 54 empty bands) and 30 min (125 empty bands, k·p interpolation between the k-points) on 16 vCPUs (AMD EPYC).", "Together these used 26 vCPU-hours."]}}